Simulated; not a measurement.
{"material": "amorphous Si₃N₄ on InAlAs₂", "family": "amorphous insulators on silicon, germanium and other cubic channels", "design": {"channel": "InAlAs2", "host": "Si", "guest": "Si", "share": 0.5, "nitrogen": 1}, "what": "one periodic stack of amorphous Si₃N₄ and InAlAs₂(001), with two interfaces", "formula": "Al24In24As40N116Si81", "method": "A stack is periodic, with two abrupt interfaces on InAlAs₂(001), and has no native oxide, interlayer, hydrogen or fixed charge. Both of the channel's faces end in Al and In. The insulator has just enough extra anions to take the electrons of the faces' cut bonds. The channel is an unstrained, ordered cell of eight atoms, and not a random alloy. The insulator was melted and quenched between the faces by the learned potential PET-MAD, with every mass set to 25 u, under restraints that keep the channel whole, its back bonds free of anions, the anions apart and the film unpolarised. Then r²SCAN relaxed it for up to about eight steps at one k-point, with the channel's inner planes held, and lined up the two sides by the potentials at their atoms. The insulator's edges are medians over 4 cells of the glass alone, which PET-MAD quenched and r²SCAN relaxed. They are from PBE0 with 1/ε∞ of exact exchange, in one snapshot of PET-MAD's zero-point and 300 K vibrations. The channel's edges are HSE06's at r²SCAN's lattice, with the valence edge raised as spin–orbit coupling raises r²SCAN's. The code is our DFT code, but for the channel's lattice and spin–orbit shift and the glass's ε∞, which are VASP's.", "check_against_measurements": {"summary": "This method failed its check, against internal photoemission from one group on 12 channels and photoemission from seven groups on silicon. Between channels, a change in the insulator's conduction edge over the channel's valence edge was 0.68 eV off (root mean square), where 0.5 was allowed and predicting no change gives 0.70. A change of insulator was 0.69 eV off for electrons, against 0.64, and 0.87 for holes, against 0.92. Without silica, both were about twice as far off as predicting no change. Against internal photoemission, the conduction edges of insulators other than silica lay 0.5 eV too low on silicon, on average, and 0.5 eV too high on germanium. Barriers for holes were 0.7 eV too high on average, and Al₂O₃'s and HfO₂'s on silicon 0.9 to 2.3 eV too high. Nine of the alloy channels weren't compared, SiGe among them. The channel's gap, which the barrier for electrons subtracts, is unchecked, as are the density, the permittivity and the bonds.", "properties": {}}, "caveats": ["The potential feels no long-range field, and it sets where the ions near the interface end up, and so the interface's dipole. Melting eight pairs again in r²SCAN moved their mean barriers by up to 0.7 eV, and the standard errors leave that out.", "A stack has a gap if r²SCAN gives it over 0.3 eV at its one k-point. The others are averaged in, and the mean is unsound if they are the majority.", "By our own rule, a cell is partly crystallised if its cations' strongest Bragg peak is over half a perfect crystal's. Glassy ones have 0.15 to 0.4 of it, and some lie between.", "The hybrid's gaps of these glasses can miss those of real films by about 2 eV either way. Silica's is 9.9 eV against a measured 8.9 (Afanas'ev and Stesmans, 2000)."], "this_stack": {"electron_barrier_ev": 1.081, "hole_barrier_ev": 2.213, "r2scan_gap_at_one_k_point_ev": 1.401}, "mean_of_all_stacks": {"electron_barrier_ev": null, "hole_barrier_ev": null, "percent_with_a_gap": 30.0}, "partly_crystallised": false, "strongest_bragg_peak_of_the_cations": 0.171, "mean_atom_of_the_channel_faces": {"bonds_to_insulator_anions": 1.875, "bonds_to_insulator_cations": 0.438, "bonds_along_the_face": 0.0, "share_with_under_four_bonds": 0.188}, "largest_force_left_ev_angstrom": 0.08, "quench_ps": 13.8, "structure_from_learned_potential": {"lattice_angstrom": [[11.771, 0.0, 0.0], [0.0, 11.771, 0.0], [0.0, 0.0, 32.933]], "sites_fractional": [["Al", 0.0099, 0.0242, 0.4538], ["In", 0.2435, 0.2279, 0.4508], ["Al", 0.047, 0.4852, 0.4348], ["In", 0.2533, 0.7275, 0.4467], ["Al", 0.4464, 0.9749, 0.4591], ["In", 0.8178, 0.2976, 0.435], ["Al", 0.5488, 0.5202, 0.4451], ["In", 0.754, 0.7393, 0.439], ["As", 0.143, 0.3541, 0.3922], ["As", 0.3895, 0.118, 0.4066], ["As", 0.112, 0.8732, 0.4082], ["As", 0.4028, 0.6211, 0.4027], ["As", 0.626, 0.3675, 0.4021], ["As", 0.8932, 0.1176, 0.3999], ["As", 0.6085, 0.8841, 0.4094], ["As", 0.9088, 0.6221, 0.3988], ["Al", 0.0035, 0.2474, 0.3549], ["In", 0.246, 0.9975, 0.3602], ["Al", 0.0072, 0.7567, 0.3571], ["In", 0.2609, 0.5071, 0.3562], ["Al", 0.5021, 0.2457, 0.3588], ["In", 0.7431, 0.9985, 0.3592], ["Al", 0.5053, 0.7557, 0.3591], ["In", 0.7552, 0.5061, 0.3574], ["As", 0.1142, 0.125, 0.3127], ["As", 0.3858, 0.375, 0.3127], ["As", 0.1142, 0.625, 0.3127], ["As", 0.3858, 0.875, 0.3127], ["As", 0.6142, 0.125, 0.3127], ["As", 0.8858, 0.375, 0.3127], ["As", 0.6142, 0.625, 0.3127], ["As", 0.8858, 0.875, 0.3127], ["Al", 0.0, 0.0, 0.2681], ["In", 0.25, 0.25, 0.2681], ["Al", 0.0, 0.5, 0.2681], ["In", 0.25, 0.75, 0.2681], ["Al", 0.5, 0.0, 0.2681], ["In", 0.75, 0.25, 0.2681], ["Al", 0.5, 0.5, 0.2681], ["In", 0.75, 0.75, 0.2681], ["As", 0.1142, 0.375, 0.2234], ["As", 0.3858, 0.125, 0.2234], ["As", 0.1142, 0.875, 0.2234], ["As", 0.3858, 0.625, 0.2234], ["As", 0.6142, 0.375, 0.2234], ["As", 0.8858, 0.125, 0.2234], ["As", 0.6142, 0.875, 0.2234], ["As", 0.8858, 0.625, 0.2234], ["Al", 0.0, 0.25, 0.1787], ["In", 0.25, 0.0, 0.1787], ["Al", 0.0, 0.75, 0.1787], ["In", 0.25, 0.5, 0.1787], ["Al", 0.5, 0.25, 0.1787], ["In", 0.75, 0.0, 0.1787], ["Al", 0.5, 0.75, 0.1787], ["In", 0.75, 0.5, 0.1787], ["As", 0.1142, 0.125, 0.134], ["As", 0.3858, 0.375, 0.134], ["As", 0.1142, 0.625, 0.134], ["As", 0.3858, 0.875, 0.134], ["As", 0.6142, 0.125, 0.134], ["As", 0.8858, 0.375, 0.134], ["As", 0.6142, 0.625, 0.134], ["As", 0.8858, 0.875, 0.134], ["Al", 0.9958, 0.0042, 0.0913], ["In", 0.2482, 0.2552, 0.088], ["Al", 0.9896, 0.5084, 0.0889], ["In", 0.2414, 0.7535, 0.0867], ["Al", 0.4998, 0.9992, 0.0894], ["In", 0.7384, 0.266, 0.0899], ["Al", 0.5031, 0.4913, 0.0893], ["In", 0.7563, 0.7443, 0.0889], ["As", 0.1133, 0.3881, 0.0445], ["As", 0.3867, 0.1216, 0.0437], ["As", 0.099, 0.8918, 0.0392], ["As", 0.3692, 0.6034, 0.0489], ["As", 0.6032, 0.3671, 0.0395], ["As", 0.8968, 0.1488, 0.0543], ["As", 0.6165, 0.877, 0.0438], ["As", 0.8916, 0.6325, 0.0419], ["Al", 0.0267, 0.2502, 0.9983], ["In", 0.2193, 0.0453, 0.9997], ["Al", 0.9617, 0.8583, 0.983], ["In", 0.2662, 0.4562, 0.9923], ["Al", 0.4721, 0.2267, 0.9865], ["In", 0.7559, 0.0337, 0.0114], ["Al", 0.5117, 0.7082, 0.0145], ["In", 0.7217, 0.533, 0.0054], ["Si", 0.6982, 0.8996, 0.6177], ["N", 0.2204, 0.495, 0.6763], ["N", 0.0186, 0.5173, 0.7321], ["Si", 0.214, 0.1831, 0.7078], ["N", 0.9529, 0.1152, 0.9654], ["N", 0.6286, 0.7674, 0.7077], ["N", 0.7603, 0.2567, 0.5802], ["Si", 0.0429, 0.9653, 0.8703], ["N", 0.3669, 0.8796, 0.572], ["N", 0.0082, 0.0393, 0.8273], ["N", 0.8228, 0.4728, 0.6025], ["N", 0.0595, 0.9295, 0.7079], ["N", 0.8561, 0.5928, 0.6641], ["Si", 0.6598, 0.1765, 0.5544], ["Si", 0.8489, 0.2073, 0.9481], ["Si", 0.2881, 0.3601, 0.6805], ["N", 0.5027, 0.1209, 0.9422], ["Si", 0.8793, 0.1815, 0.5586], ["N", 0.7087, 0.1528, 0.7235], ["N", 0.3685, 0.4386, 0.5473], ["N", 0.2017, 0.0373, 0.6067], ["N", 0.8986, 0.0814, 0.7597], ["Si", 0.3599, 0.392, 0.8417], ["N", 0.6498, 0.5364, 0.8583], ["N", 0.7916, 0.5475, 0.7362], ["N", 0.7649, 0.8812, 0.5674], ["N", 0.4993, 0.1432, 0.7681], ["N", 0.6804, 0.4178, 0.6818], ["N", 0.7743, 0.4349, 0.5205], ["Si", 0.1032, 0.9863, 0.5721], ["N", 0.5568, 0.3275, 0.8206], ["Si", 0.3394, 0.5771, 0.5627], ["Si", 0.0698, 0.1633, 0.9294], ["N", 0.993, 0.5238, 0.5345], ["Si", 0.3157, 0.9463, 0.6164], ["N", 0.6786, 0.0282, 0.6424], ["N", 0.3204, 0.8676, 0.6594], ["Si", 0.7773, 0.8071, 0.7016], ["N", 0.2772, 0.493, 0.9263], ["Si", 0.0613, 0.2622, 0.498], ["Si", 0.4461, 0.043, 0.9045], ["N", 0.2029, 0.1566, 0.8252], ["N", 0.7511, 0.9377, 0.7186], ["Si", 0.9495, 0.8077, 0.4948], ["Si", 0.7879, 0.7405, 0.5502], ["N", 0.1587, 0.8706, 0.8688], ["N", 0.7752, 0.5387, 0.9377], ["Si", 0.1808, 0.5018, 0.887], ["Si", 0.8951, 0.8043, 0.849], ["Si", 0.5485, 0.3486, 0.6822], ["N", 0.9368, 0.3231, 0.9541], ["Si", 0.709, 0.4212, 0.7366], ["N", 0.66, 0.7273, 0.9259], ["Si", 0.8036, 0.1942, 0.7624], ["Si", 0.7776, 0.2205, 0.8655], ["Si", 0.6112, 0.9081, 0.7291], ["N", 0.4145, 0.0547, 0.5107], ["N", 0.594, 0.9242, 0.7821], ["Si", 0.3939, 0.8264, 0.9431], ["Si", 0.9161, 0.4133, 0.5136], ["N", 0.4267, 0.3341, 0.8836], ["Si", 0.696, 0.4662, 0.9032], ["Si", 0.2953, 0.601, 0.8103], ["N", 0.0797, 0.3444, 0.7938], ["Si", 0.4828, 0.2854, 0.7774], ["N", 0.9576, 0.2816, 0.5351], ["Si", 0.8727, 0.7168, 0.6387], ["Si", 0.6799, 0.5458, 0.5044], ["Si", 0.2161, 0.9491, 0.9088], ["N", 0.7886, 0.1597, 0.8168], ["N", 0.8326, 0.6794, 0.8729], ["Si", 0.2235, 0.376, 0.773], ["N", 0.2376, 0.5245, 0.7665], ["Si", 0.1087, 0.6001, 0.5104], ["Si", 0.4682, 0.789, 0.5859], ["N", 0.5463, 0.2551, 0.5293], ["N", 0.6834, 0.5907, 0.4562], ["N", 0.5471, 0.4852, 0.4993], ["N", 0.5545, 0.3234, 0.734], ["N", 0.63, 0.6057, 0.6356], ["Si", 0.3211, 0.0789, 0.8413], ["N", 0.773, 0.1021, 0.532], ["N", 0.8922, 0.5199, 0.8092], ["Si", 0.1276, 0.2845, 0.8427], ["N", 0.8979, 0.6941, 0.5864], ["Si", 0.2984, 0.8713, 0.7825], ["Si", 0.3073, 0.7622, 0.6954], ["Si", 0.1717, 0.7966, 0.5379], ["N", 0.1014, 0.1228, 0.738], ["Si", 0.7446, 0.5116, 0.6482], ["N", 0.848, 0.135, 0.8998], ["N", 0.2986, 0.5745, 0.6127], ["N", 0.4193, 0.6678, 0.679], ["N", 0.8357, 0.3369, 0.7553], ["Si", 0.4123, 0.4203, 0.9271], ["Si", 0.6885, 0.8439, 0.8094], ["Si", 0.1151, 0.0764, 0.7943], ["N", 0.3721, 0.9702, 0.8102], ["N", 0.2842, 0.0581, 0.7107], ["N", 0.9018, 0.0879, 0.6749], ["N", 0.231, 0.6554, 0.5383], ["Si", 0.9412, 0.5483, 0.5834], ["N", 0.6851, 0.6403, 0.5487], ["N", 0.1938, 0.31, 0.5093], ["N", 0.4736, 0.1105, 0.8502], ["Si", 0.873, 0.0363, 0.8075], ["N", 0.3094, 0.0472, 0.8914], ["N", 0.3483, 0.3237, 0.7954], ["Si", 0.8505, 0.9824, 0.5395], ["Si", 0.0385, 0.7906, 0.6994], ["N", 0.8074, 0.3611, 0.8846], ["N", 0.8909, 0.7558, 0.956], ["N", 0.5401, 0.2072, 0.6687], ["N", 0.3462, 0.855, 0.7331], ["N", 0.3592, 0.8557, 0.4803], ["Si", 0.9734, 0.0557, 0.7158], ["N", 0.0125, 0.7208, 0.8362], ["Si", 0.2904, 0.1543, 0.6182], ["N", 0.5562, 0.1025, 0.5805], ["Si", 0.9572, 0.4221, 0.7738], ["Si", 0.2587, 0.3376, 0.5553], ["Si", 0.3617, 0.5482, 0.658], ["Si", 0.9042, 0.5963, 0.7134], ["Si", 0.5639, 0.477, 0.8205], ["N", 0.0978, 0.0329, 0.9105], ["N", 0.4014, 0.3515, 0.9714], ["Si", 0.5647, 0.1552, 0.7196], ["N", 0.4815, 0.9008, 0.9123], ["N", 0.1705, 0.3801, 0.5923], ["N", 0.8232, 0.8978, 0.8146], ["N", 0.0695, 0.7452, 0.5058], ["Si", 0.8053, 0.6793, 0.9296], ["N", 0.0835, 0.1479, 0.4696], ["N", 0.2656, 0.745, 0.8034], ["N", 0.5496, 0.4937, 0.9273], ["N", 0.1475, 0.5679, 0.4636], ["Si", 0.5276, 0.248, 0.8628], ["Si", 0.7642, 0.5749, 0.785], ["N", 0.9082, 0.744, 0.7207], ["N", 0.92, 0.9029, 0.8854], ["Si", 0.5631, 0.7134, 0.6646], ["N", 0.1858, 0.9446, 0.5278], ["N", 0.7187, 0.7012, 0.8023], ["Si", 0.95, 0.5889, 0.8512], ["N", 0.719, 0.1759, 0.9687], ["N", 0.0641, 0.5837, 0.6097], ["N", 0.5977, 0.4406, 0.5775], ["Si", 0.0496, 0.7282, 0.6066], ["Si", 0.7682, 0.0586, 0.6871], ["Si", 0.5081, 0.3975, 0.5365], ["Si", 0.1583, 0.7442, 0.8423], ["N", 0.6453, 0.4913, 0.779], ["N", 0.9652, 0.0509, 0.5666], ["N", 0.6449, 0.2094, 0.8875], ["N", 0.5212, 0.0017, 0.7065], ["N", 0.2202, 0.3915, 0.8547], ["Si", 0.5478, 0.0984, 0.6328], ["N", 0.9661, 0.3776, 0.4667], ["N", 0.2096, 0.6126, 0.8546], ["N", 0.2442, 0.3128, 0.7269], ["Si", 0.501, 0.0298, 0.8], ["N", 0.1102, 0.8348, 0.5829], ["Si", 0.62, 0.8567, 0.9051], ["N", 0.4215, 0.417, 0.6683], ["Si", 0.6441, 0.1206, 0.9296], ["N", 0.9048, 0.9995, 0.9634], ["N", 0.2687, 0.8863, 0.9507], ["N", 0.3368, 0.216, 0.5737], ["N", 0.7794, 0.8166, 0.6489], ["N", 0.1746, 0.9497, 0.7797], ["N", 0.002, 0.7718, 0.6506], ["Si", 0.7383, 0.3964, 0.5704], ["N", 0.0228, 0.5006, 0.8871], ["N", 0.4665, 0.6544, 0.5708], ["Si", 0.595, 0.5864, 0.5847], ["Si", 0.84, 0.9928, 0.9145], ["Si", 0.5706, 0.6273, 0.9492], ["N", 0.9243, 0.9455, 0.494], ["N", 0.5648, 0.8204, 0.6214], ["N", 0.0464, 0.264, 0.8866], ["Si", 0.6896, 0.675, 0.854], ["Si", 0.1757, 0.4963, 0.6187], ["N", 0.4007, 0.0559, 0.6354], ["N", 0.8341, 0.7343, 0.5019], ["N", 0.2431, 0.2348, 0.6586], ["Si", 0.952, 0.374, 0.9043], ["N", 0.4481, 0.7083, 0.9608], ["N", 0.4183, 0.5249, 0.8261], ["Si", 0.385, 0.967, 0.6944], ["Si", 0.1726, 0.9863, 0.7304], ["N", 0.694, 0.9775, 0.9173], ["N", 0.6326, 0.8109, 0.8563], ["Si", 0.3302, 0.9402, 0.521], ["Si", 0.4498, 0.1536, 0.547], ["N", 0.1569, 0.1968, 0.9691], ["Si", 0.1573, 0.5628, 0.7233], ["N", 0.1679, 0.706, 0.7075]]}, "structure_after_r2scan": {"lattice_angstrom": [[11.771, 0.0, 0.0], [0.0, 11.771, 0.0], [0.0, 0.0, 32.933]], "sites_fractional": [["Al", 0.0021, 0.0269, 0.4541], ["In", 0.2349, 0.2291, 0.4514], ["Al", 0.0407, 0.4872, 0.4352], ["In", 0.2485, 0.7285, 0.4466], ["Al", 0.4383, 0.978, 0.4585], ["In", 0.8104, 0.2949, 0.4351], ["Al", 0.5411, 0.5199, 0.4447], ["In", 0.7423, 0.741, 0.4385], ["As", 0.1387, 0.3559, 0.393], ["As", 0.3854, 0.1233, 0.4074], ["As", 0.1073, 0.8741, 0.409], ["As", 0.3977, 0.6223, 0.4028], ["As", 0.6213, 0.3669, 0.4022], ["As", 0.8895, 0.1183, 0.3993], ["As", 0.6009, 0.8869, 0.409], ["As", 0.9045, 0.6271, 0.4003], ["Al", 0.0022, 0.2477, 0.3548], ["In", 0.2455, 0.9983, 0.3605], ["Al", 0.0064, 0.757, 0.357], ["In", 0.2591, 0.506, 0.3561], ["Al", 0.5006, 0.2457, 0.358], ["In", 0.7416, 0.9971, 0.3588], ["Al", 0.5027, 0.7546, 0.3588], ["In", 0.7541, 0.5054, 0.3578], ["As", 0.1142, 0.125, 0.3127], ["As", 0.3858, 0.375, 0.3127], ["As", 0.1142, 0.625, 0.3127], ["As", 0.3858, 0.875, 0.3127], ["As", 0.6142, 0.125, 0.3127], ["As", 0.8858, 0.375, 0.3127], ["As", 0.6142, 0.625, 0.3127], ["As", 0.8858, 0.875, 0.3127], ["Al", 0.0, 0.0, 0.2681], ["In", 0.25, 0.25, 0.2681], ["Al", 0.0, 0.5, 0.2681], ["In", 0.25, 0.75, 0.2681], ["Al", 0.5, 0.0, 0.2681], ["In", 0.75, 0.25, 0.2681], ["Al", 0.5, 0.5, 0.2681], ["In", 0.75, 0.75, 0.2681], ["As", 0.1142, 0.375, 0.2234], ["As", 0.3858, 0.125, 0.2234], ["As", 0.1142, 0.875, 0.2234], ["As", 0.3858, 0.625, 0.2234], ["As", 0.6142, 0.375, 0.2234], ["As", 0.8858, 0.125, 0.2234], ["As", 0.6142, 0.875, 0.2234], ["As", 0.8858, 0.625, 0.2234], ["Al", 0.0, 0.25, 0.1787], ["In", 0.25, 0.0, 0.1787], ["Al", 0.0, 0.75, 0.1787], ["In", 0.25, 0.5, 0.1787], ["Al", 0.5, 0.25, 0.1787], ["In", 0.75, 0.0, 0.1787], ["Al", 0.5, 0.75, 0.1787], ["In", 0.75, 0.5, 0.1787], ["As", 0.1142, 0.125, 0.134], ["As", 0.3858, 0.375, 0.134], ["As", 0.1142, 0.625, 0.134], ["As", 0.3858, 0.875, 0.134], ["As", 0.6142, 0.125, 0.134], ["As", 0.8858, 0.375, 0.134], ["As", 0.6142, 0.625, 0.134], ["As", 0.8858, 0.875, 0.134], ["Al", 0.9949, 0.0041, 0.0907], ["In", 0.2481, 0.2548, 0.0882], ["Al", 0.9888, 0.5093, 0.0888], ["In", 0.2419, 0.753, 0.0869], ["Al", 0.4993, 0.9984, 0.0891], ["In", 0.7368, 0.2674, 0.0901], ["Al", 0.5011, 0.4931, 0.0887], ["In", 0.7558, 0.7445, 0.0882], ["As", 0.1086, 0.3843, 0.0447], ["As", 0.3845, 0.1208, 0.0433], ["As", 0.0951, 0.8878, 0.0385], ["As", 0.3645, 0.6022, 0.0478], ["As", 0.6011, 0.3665, 0.0388], ["As", 0.8943, 0.1498, 0.0541], ["As", 0.6124, 0.876, 0.0424], ["As", 0.8924, 0.634, 0.0404], ["Al", 0.0176, 0.2478, 0.9983], ["In", 0.2117, 0.0485, 0.0007], ["Al", 0.9514, 0.8565, 0.984], ["In", 0.2611, 0.4512, 0.9928], ["Al", 0.4692, 0.2247, 0.9862], ["In", 0.7517, 0.0331, 0.0117], ["Al", 0.5077, 0.708, 0.0132], ["In", 0.7228, 0.5293, 0.0045], ["Si", 0.6864, 0.9024, 0.617], ["N", 0.207, 0.4971, 0.6762], ["N", 0.0058, 0.5187, 0.732], ["Si", 0.198, 0.184, 0.7084], ["N", 0.9451, 0.1152, 0.9647], ["N", 0.6147, 0.7688, 0.7071], ["N", 0.7476, 0.2584, 0.5793], ["Si", 0.0336, 0.9682, 0.8691], ["N", 0.3578, 0.8849, 0.5705], ["N", 0.9988, 0.0431, 0.8263], ["N", 0.81, 0.4763, 0.6026], ["N", 0.0568, 0.9295, 0.7084], ["N", 0.842, 0.5956, 0.6643], ["Si", 0.6471, 0.179, 0.5534], ["Si", 0.8399, 0.2061, 0.9474], ["Si", 0.2735, 0.3616, 0.6801], ["N", 0.4946, 0.1181, 0.9419], ["Si", 0.8664, 0.1834, 0.5574], ["N", 0.6992, 0.1546, 0.7224], ["N", 0.3573, 0.4429, 0.548], ["N", 0.1899, 0.0415, 0.6047], ["N", 0.8873, 0.0794, 0.7583], ["Si", 0.3503, 0.3904, 0.8412], ["N", 0.6425, 0.536, 0.8569], ["N", 0.7806, 0.5493, 0.7366], ["N", 0.7513, 0.8841, 0.5669], ["N", 0.4892, 0.1419, 0.7677], ["N", 0.6668, 0.4213, 0.682], ["N", 0.7642, 0.4382, 0.5207], ["Si", 0.0903, 0.9889, 0.5705], ["N", 0.545, 0.327, 0.8201], ["Si", 0.3273, 0.5819, 0.5628], ["Si", 0.0634, 0.1639, 0.9293], ["N", 0.9824, 0.5264, 0.5345], ["Si", 0.3012, 0.9479, 0.6139], ["N", 0.6698, 0.0323, 0.6415], ["N", 0.3062, 0.8735, 0.6578], ["Si", 0.7633, 0.8083, 0.7009], ["N", 0.2687, 0.4884, 0.9263], ["Si", 0.0511, 0.266, 0.4979], ["Si", 0.4365, 0.0415, 0.9042], ["N", 0.1935, 0.1575, 0.8249], ["N", 0.7371, 0.9392, 0.7171], ["Si", 0.9362, 0.8079, 0.4911], ["Si", 0.776, 0.744, 0.5496], ["N", 0.1483, 0.8711, 0.8682], ["N", 0.7669, 0.5388, 0.9367], ["Si", 0.1718, 0.5005, 0.8872], ["Si", 0.8862, 0.8046, 0.8479], ["Si", 0.5347, 0.3514, 0.6822], ["N", 0.9274, 0.3222, 0.9538], ["Si", 0.7004, 0.4228, 0.7361], ["N", 0.6484, 0.7208, 0.9207], ["Si", 0.7942, 0.1936, 0.7614], ["Si", 0.7682, 0.2191, 0.865], ["Si", 0.5974, 0.9103, 0.7278], ["N", 0.4017, 0.0591, 0.5101], ["N", 0.5833, 0.9245, 0.7808], ["Si", 0.3832, 0.8216, 0.9413], ["Si", 0.9058, 0.4157, 0.5134], ["N", 0.4158, 0.3308, 0.8831], ["Si", 0.6875, 0.4654, 0.9021], ["Si", 0.2838, 0.5994, 0.8107], ["N", 0.0684, 0.346, 0.7938], ["Si", 0.4702, 0.2837, 0.7772], ["N", 0.946, 0.2838, 0.5349], ["Si", 0.8596, 0.719, 0.6384], ["Si", 0.6699, 0.5489, 0.5044], ["Si", 0.2058, 0.9481, 0.9085], ["N", 0.7801, 0.16, 0.8159], ["N", 0.8247, 0.6802, 0.8724], ["Si", 0.2117, 0.3772, 0.7728], ["N", 0.2247, 0.5262, 0.7665], ["Si", 0.098, 0.6031, 0.51], ["Si", 0.4577, 0.7934, 0.585], ["N", 0.5334, 0.2583, 0.5292], ["N", 0.6742, 0.5919, 0.4561], ["N", 0.537, 0.4874, 0.4991], ["N", 0.5412, 0.321, 0.7335], ["N", 0.6157, 0.6078, 0.6354], ["Si", 0.31, 0.0779, 0.8412], ["N", 0.7597, 0.104, 0.5308], ["N", 0.8815, 0.5195, 0.8092], ["Si", 0.1181, 0.2846, 0.8424], ["N", 0.8855, 0.6971, 0.5859], ["Si", 0.2833, 0.8711, 0.7848], ["Si", 0.2898, 0.7677, 0.6939], ["Si", 0.1564, 0.799, 0.5369], ["N", 0.09, 0.1265, 0.7389], ["Si", 0.7309, 0.5144, 0.6481], ["N", 0.8383, 0.1332, 0.8995], ["N", 0.2864, 0.5791, 0.6128], ["N", 0.4041, 0.6741, 0.6792], ["N", 0.8255, 0.3371, 0.7544], ["Si", 0.4043, 0.4165, 0.9267], ["Si", 0.6795, 0.8438, 0.808], ["Si", 0.1053, 0.0798, 0.7923], ["N", 0.3629, 0.9677, 0.8107], ["N", 0.2743, 0.0642, 0.7098], ["N", 0.8956, 0.0841, 0.6751], ["N", 0.2188, 0.6598, 0.5385], ["Si", 0.9293, 0.5511, 0.5831], ["N", 0.6731, 0.6435, 0.5485], ["N", 0.1834, 0.3137, 0.51], ["N", 0.4642, 0.1089, 0.8497], ["Si", 0.8644, 0.0362, 0.8064], ["N", 0.3001, 0.0463, 0.8912], ["N", 0.3368, 0.3241, 0.7944], ["Si", 0.8374, 0.9837, 0.5378], ["Si", 0.0258, 0.7933, 0.6986], ["N", 0.7981, 0.3597, 0.8842], ["N", 0.8696, 0.7644, 0.9557], ["N", 0.528, 0.21, 0.668], ["N", 0.3076, 0.8627, 0.7326], ["N", 0.3513, 0.8595, 0.4793], ["Si", 0.9708, 0.0544, 0.7159], ["N", 0.0035, 0.7197, 0.8356], ["Si", 0.2753, 0.1589, 0.6176], ["N", 0.5437, 0.1051, 0.58], ["Si", 0.9459, 0.4229, 0.7734], ["Si", 0.2472, 0.3423, 0.5557], ["Si", 0.348, 0.5522, 0.6584], ["Si", 0.8918, 0.5992, 0.7133], ["Si", 0.5535, 0.4769, 0.8199], ["N", 0.0892, 0.0344, 0.9096], ["N", 0.3968, 0.3487, 0.9712], ["Si", 0.5549, 0.1593, 0.7193], ["N", 0.4714, 0.8987, 0.9115], ["N", 0.161, 0.3829, 0.5935], ["N", 0.8146, 0.8973, 0.8131], ["N", 0.054, 0.746, 0.5059], ["Si", 0.795, 0.6795, 0.9283], ["N", 0.0757, 0.1494, 0.4709], ["N", 0.2561, 0.7434, 0.8046], ["N", 0.5424, 0.4899, 0.9261], ["N", 0.1417, 0.5699, 0.4638], ["Si", 0.5178, 0.2461, 0.8624], ["Si", 0.7526, 0.5741, 0.7857], ["N", 0.8953, 0.747, 0.72], ["N", 0.9114, 0.9037, 0.884], ["Si", 0.549, 0.7165, 0.6639], ["N", 0.1738, 0.9459, 0.5265], ["N", 0.7076, 0.7007, 0.8029], ["Si", 0.9405, 0.5886, 0.8509], ["N", 0.7106, 0.1739, 0.9684], ["N", 0.0516, 0.5876, 0.6097], ["N", 0.5867, 0.4433, 0.5772], ["Si", 0.0356, 0.7324, 0.606], ["Si", 0.7607, 0.0598, 0.6865], ["Si", 0.4965, 0.4012, 0.5364], ["Si", 0.1481, 0.7433, 0.8429], ["N", 0.6337, 0.4905, 0.778], ["N", 0.9513, 0.0528, 0.5652], ["N", 0.6356, 0.2072, 0.8868], ["N", 0.5079, 0.0029, 0.7047], ["N", 0.2104, 0.3929, 0.8535], ["Si", 0.54, 0.1027, 0.632], ["N", 0.9593, 0.3786, 0.467], ["N", 0.1999, 0.6123, 0.8554], ["N", 0.2295, 0.3153, 0.7264], ["Si", 0.49, 0.0286, 0.7997], ["N", 0.0987, 0.8384, 0.5824], ["Si", 0.6098, 0.857, 0.9038], ["N", 0.4077, 0.4204, 0.6689], ["Si", 0.6359, 0.118, 0.9291], ["N", 0.8994, 0.9991, 0.9632], ["N", 0.2593, 0.8826, 0.9497], ["N", 0.3262, 0.2203, 0.5741], ["N", 0.7651, 0.8174, 0.6482], ["N", 0.1641, 0.9527, 0.7808], ["N", 0.9881, 0.777, 0.6498], ["Si", 0.7271, 0.399, 0.5703], ["N", 0.0131, 0.5004, 0.8868], ["N", 0.4545, 0.6581, 0.5707], ["Si", 0.583, 0.5892, 0.5842], ["Si", 0.8325, 0.9901, 0.9147], ["Si", 0.563, 0.6234, 0.9483], ["N", 0.9134, 0.9468, 0.493], ["N", 0.5519, 0.8239, 0.6214], ["N", 0.0389, 0.2653, 0.8869], ["Si", 0.6783, 0.6779, 0.8556], ["Si", 0.1636, 0.5008, 0.6191], ["N", 0.3883, 0.0582, 0.6353], ["N", 0.8203, 0.7384, 0.5014], ["N", 0.2284, 0.2359, 0.6586], ["Si", 0.9425, 0.3739, 0.9043], ["N", 0.4429, 0.7064, 0.9598], ["N", 0.4081, 0.5238, 0.8257], ["Si", 0.3747, 0.9869, 0.686], ["Si", 0.1821, 0.9678, 0.7301], ["N", 0.686, 0.9749, 0.9177], ["N", 0.6241, 0.816, 0.8549], ["Si", 0.3184, 0.9432, 0.5196], ["Si", 0.4367, 0.1569, 0.5466], ["N", 0.1492, 0.1979, 0.9695], ["Si", 0.1443, 0.5642, 0.7231], ["N", 0.1523, 0.705, 0.7055]]}, "definitions": "The barrier for holes is the channel's valence edge less the insulator's, and that for electrons is the insulator's conduction edge less the channel's. By our own rule, the glass's valence edge passes over one filled level for every 20 anions, which in oxides usually puts it 0.2 to 0.7 eV under the highest, and with nitrogen can put it further. Its conduction edge passes over up to as many empty levels that are spread over fewer than ten atoms.", "notes_on_the_results": {"why_null": "Most of this design's stacks have no gap, so charge can cross their interfaces and pin the line-up. The mean barriers are left null, as are those of each stack with no gap."}, "run_times": ["r²SCAN and HSE06 on the channel's crystal in our DFT code (8 atoms): 322 s on 16 vCPUs (Intel Xeon).", "melt, quench and vibrations of the glass with PET-MAD, 6 runs (133 atoms): 1,193 to 2,616 s each on 4 vCPUs (AMD EPYC, Intel Xeon).", "r²SCAN relaxation of the glass in our DFT code, 4 runs (133 atoms): 79 to 290 s each on 16 vCPUs (AMD EPYC, Intel Xeon).", "levels of the glass in our DFT code, once with HSE06 and twice with dielectric-dependent PBE0, 4 runs (133 atoms): 159 to 554 s each on 16 vCPUs (AMD EPYC).", "r²SCAN relaxation of the glass in our DFT code, with no result, 2 runs: 426 to 489 s each on 16 vCPUs (AMD EPYC, Intel Xeon).", "melt and quench of the insulator on the channel with PET-MAD, 10 runs (285 atoms): 745 to 1,672 s each on 16 vCPUs (AMD EPYC, Intel Xeon).", "r²SCAN relaxation of the stack in our DFT code, 10 runs (285 atoms): 226 to 497 s each on 16 vCPUs (AMD EPYC, Intel Xeon)."]}